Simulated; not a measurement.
{"formula": "CaAgCrCl6", "space_group": "P-31c", "property": "effective masses", "method": {"name": "r²SCAN+U without spin–orbit coupling or phonons, as the bare bands' conductivity masses, averaged over each edge's carriers at 300 K", "program": "The DFT code and BoltzTraP2 26.3.1", "known_error": "We have no test on magnets, whose masses depend strongly on the functional and the U."}, "notes": ["A carrier's mass is the harmonic mean over directions.", "The distance to the next band is the least at one k-point, among the states within 0.1 eV of the edge.", "A density-of-states mass is that of one band with both spins which would hold as many carriers.", "The moments are held in their order, which a real crystal may have lost at 300 K. Another order, even of nearly the same energy, can halve or double a heavy mass.", "These masses can depend strongly on the U, and with the same U two codes differed by a quarter in one of our tests. Real carriers in such a crystal may hop as small polarons, which are left out.", "Coordinates of k are in the reciprocal axes of the conventional cell.", "The remaining notes are on the crystal's structure and ground state.", "In our tests on five chlorides and bromides, the gap in r²SCAN with a U was up to 1.5 eV too narrow.", "r²SCAN+U can choose the wrong magnetic order, or give one to a crystal that really has none."], "structure": {"cell": {"a": 6.568, "c": 11.603}, "sites": [["Ag", "2b", 0, 0, 0], ["Ca", "2c", "1/3", "2/3", 0.25], ["Cr", "2d", "2/3", "1/3", 0.25], ["Cl", "12i", 0.0405, 0.3717, 0.6307]], "relaxed_in": "r²SCAN+U (U = 1 eV on Cr)", "starting_structure": "a calculated one from the Alexandria database"}, "values": {"electron_mass_mₑ": 3.0, "electron_masses_by_direction_mₑ": {"in the ab plane": 4.6, "along c": 1.8}, "electron_density_of_states_mass_mₑ": 3.3, "effective_density_of_conduction_states_at_300_K_per_cm3": 1.5e+20, "conduction_bottom_at": "near k = (0.65, −0.3, 0.36)", "distance_to_the_next_conduction_band_of_its_spin_eV": 0.03, "distance_to_the_conduction_bottom_of_the_other_spin_eV": 1.32, "hole_mass_mₑ": 2.3, "hole_masses_by_direction_mₑ": {"in the ab plane": 3.0, "along c": 1.6}, "hole_density_of_states_mass_mₑ": 7.0, "effective_density_of_valence_states_at_300_K_per_cm3": 4.7e+20, "valence_top_at": "near k = (0.65, −0.3, 0.36)", "distance_to_the_next_valence_band_of_its_spin_eV": 0.0, "distance_to_the_valence_top_of_the_other_spin_eV": 0.01}, "ground_state": {"method": "r²SCAN+U", "program": "dft", "energy_above_hull_meV_per_atom": 26, "magnetic_order": "ferromagnetic"}, "run_times": {"this_property": ["r²SCAN+U single point with band energies, 7 runs (18 atoms, 144 k-points, spin-polarised): from 20 s (bands at 2 k-points) to 1.9 min (bands at 320 k-points) on 16 vCPUs, summing to 6.4 min.", "BoltzTraP2, band interpolation and Boltzmann transport (18 atoms, 12 bands, 560 irreducible k-points): 18 s on 4 vCPUs (AMD EPYC).", "Together these used 1.7 vCPU-hours."]}}